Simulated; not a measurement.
{"material": "amorphous SiO₂/largely crystalline HfO₂ with an oxide layer of 50% Be and 50% Ra", "family": "dipole layers between amorphous silica and largely crystalline hafnia", "design": {"dopant": "Ra", "codopant": "Be", "share": 50}, "added_cations_1e14_per_cm2": {"Be": 3.63, "Ra": 3.63}, "method": "Learned potentials made this structure. NEP89 quenched the two films, and PET-MAD relaxed them, and then, with every mass set to 25 u, melted the middle of the stack at 5000 K, held it at 3200 K for 4.5 ps, cooled it to 1400 K in 9 ps and then to 100 K, and relaxed it. r²SCAN at 500 eV (PAW, Γ point, dipole correction) then relaxed it for up to 12 steps, towards 0.12 eV/Å. Atoms tagged 0 stayed where the potentials put them, and those tagged 2 moved as one body. The undoped stacks' and crystalline oxides' values were calculated beforehand in the DFT code, with the same PAW files. A threshold shift is the vacuum step of a blank, which is the same stack with a layer of HfO₂, less this stack's.", "check_against_measurements": "This method missed its check: for six elements, differences between mean shifts were 0.32 V off, where 0.25 was allowed and predicting no change gives 0.44. That supports a large change's direction, and not its size. The other quantities are unchecked. No measured shift was compared for Be. No measured shift was compared for Ra.", "limits": "There is no silicon channel, gate metal or fixed charge, and the layer was put at the interface by hand. The potentials have no explicit long-range electrostatics. PET-MAD's energies favour large dipoles more than r²SCAN's do, so it probably exaggerates differences between layers. The slab's free faces can set its gap. The melt's height is fixed by an assumed volume for each oxide, which the added thickness mostly repeats.", "note": "This is one small glass. Its step scatters from glass to glass by 0.6 to 1.2 V, depending on the layer, so only the mean of many is a prediction. A state's shares are as the DFT code divides it among the atoms, and another division would give other shares.", "zero_of_the_shifts": "The blank only adds HfO₂ to HfO₂, which should shift nothing, yet its vacuum step lies 0.26 ± 0.05 V from that of the stack with no layer, for an unknown cause. So the zero of these shifts is unsure by about that much, and those from the blank were mostly more negative than the measured ones.", "threshold_shift_of_all_cells_V": {"mean": -0.628, "standard_error": 0.077, "cells": 128, "mean_from_the_stack_with_no_layer": -0.363}, "r2SCAN": {"vacuum_step_hafnia_less_silica_eV": -0.864, "slab_gap_eV": 3.739, "highest_filled_state_shares": {"O": 0.94, "Si": 0.0, "Hf": 0.04, "Ra": 0.01, "Be": 0.0}, "lowest_empty_state_shares": {"O": 0.49, "Si": 0.01, "Hf": 0.38, "Ra": 0.11, "Be": 0.0}, "threshold_shift_V": -0.559, "largest_force_left_eV_per_angstrom": 0.077, "dopants": {"Be": {"effective_coordination_number": 3.31, "oxygen_bond_angstrom": 1.59, "share_of_its_oxygens_on_Si": 0.55, "share_of_its_oxygens_on_Hf": 0.45}, "Ra": {"effective_coordination_number": 6.5, "oxygen_bond_angstrom": 2.826, "share_of_its_oxygens_on_Si": 0.35, "share_of_its_oxygens_on_Hf": 0.65}}, "Si_O_Si_bridges": 42, "oxygens_on_one_Si": 12, "O_O_bonds": 0}, "structure_from_the_learned_potentials": {"cell_angstrom": [10.5, 10.5, 29.0], "elements": "O O Si O O O O O O Si Si O Si Si Si O O O Si O O O Si O O O Si Si O O Si O O O Si O Si O O Si O O O O O Si O Si O Si Si O O Si Si Si O O O O O Si O O O O Si Si O O O O Hf Hf O Hf O O Hf O Hf O O Hf Hf O Hf O Hf O O O O O O Hf O O O O O Hf O Hf O O Hf Hf O O Hf O O O O O O O O O Hf O O O O Hf O O Hf Hf Hf O O Hf O Hf Hf O O O O O Hf O O O Ra Ra O Be Ra O Be Be O Be O O O Ra", "tags": "1000010001111101010001000001111010010001110111011001110010010001001010101112121211112221212222111111221111212121222121221211221211112222222211221111111111111111", "positions_angstrom": [[5.192, 4.568, 10.239], [2.27, 1.735, 8.486], [4.449, 5.534, 6.288], [8.019, 7.15, 5.296], [8.524, 3.012, 6.52], [10.473, 4.822, 10.656], [5.318, 6.712, 5.547], [0.569, 9.319, 8.736], [6.514, 10.289, 7.786], [2.982, 0.777, 9.638], [5.831, 1.765, 17.009], [5.896, 8.662, 9.89], [0.527, 0.911, 11.402], [0.352, 8.553, 11.616], [6.81, 8.898, 8.603], [7.651, 2.556, 13.713], [5.598, 1.404, 5.923], [8.331, 9.038, 9.206], [6.651, 0.181, 6.188], [6.735, 7.722, 7.493], [9.37, 0.597, 7.939], [10.22, 10.004, 11.201], [8.494, 4.187, 7.633], [1.124, 5.967, 8.411], [9.398, 8.479, 6.986], [2.342, 7.92, 7.264], [1.857, 1.486, 6.898], [9.71, 3.454, 10.239], [4.409, 1.041, 10.366], [2.241, 6.651, 13.727], [7.207, 2.922, 12.223], [7.057, 4.287, 8.333], [4.095, 5.056, 12.688], [2.818, 5.676, 6.194], [5.484, 4.293, 8.678], [1.741, 4.142, 13.216], [4.62, 2.615, 6.421], [8.17, 0.663, 5.751], [8.886, 5.684, 7.216], [6.19, 8.378, 11.456], [1.905, 8.867, 12.017], [5.604, 6.87, 11.701], [1.88, 10.378, 6.666], [5.386, 9.683, 12.203], [10.456, 2.084, 10.486], [0.947, 6.015, 10.07], [4.791, 5.529, 7.883], [2.511, 5.432, 12.677], [7.657, 8.428, 12.05], [1.972, 9.331, 7.899], [1.638, 6.504, 6.945], [8.432, 3.414, 11.241], [0.389, 1.317, 12.95], [5.337, 5.275, 11.694], [9.27, 1.555, 6.616], [6.573, 7.714, 5.874], [0.205, 7.396, 10.495], [0.367, 1.914, 6.339], [4.869, 4.063, 5.688], [6.52, 1.648, 11.521], [4.868, 2.918, 8.022], [9.285, 6.987, 6.334], [3.149, 9.836, 8.891], [6.461, 4.366, 12.44], [9.59, 3.572, 8.661], [6.321, 9.27, 5.401], [5.134, 0.828, 11.801], [9.541, 9.507, 8.242], [2.051, 0.792, 10.946], [3.066, 2.214, 6.101], [2.228, 5.844, 11.073], [0.346, 6.641, 5.943], [8.275, 9.807, 19.593], [1.392, 1.385, 19.124], [0.132, 3.068, 19.431], [3.179, 0.691, 22.167], [6.102, 7.562, 17.187], [8.429, 9.783, 21.688], [5.218, 7.116, 18.927], [6.678, 7.378, 23.702], [4.978, 10.193, 19.509], [6.2, 0.195, 14.749], [0.997, 5.037, 17.683], [9.813, 0.057, 16.397], [10.178, 5.939, 22.178], [3.175, 4.564, 23.652], [8.432, 3.274, 23.275], [8.943, 7.932, 19.036], [4.93, 8.526, 23.273], [6.357, 8.294, 14.566], [1.43, 7.055, 21.886], [4.927, 1.809, 21.882], [4.929, 7.057, 21.884], [3.177, 9.815, 23.635], [8.858, 0.351, 14.494], [8.541, 6.039, 19.332], [1.629, 2.428, 17.501], [0.818, 10.426, 17.731], [10.128, 0.346, 20.006], [9.999, 2.107, 16.107], [10.177, 7.377, 23.701], [3.179, 5.938, 22.179], [3.117, 0.52, 19.94], [1.584, 4.656, 19.57], [3.887, 8.561, 18.941], [7.245, 1.997, 16.265], [6.678, 5.941, 22.176], [6.791, 9.242, 16.377], [10.183, 2.124, 23.695], [6.728, 0.613, 20.08], [8.429, 8.528, 23.273], [8.645, 4.852, 17.761], [8.434, 4.533, 21.696], [1.433, 1.808, 21.876], [1.424, 9.78, 21.688], [5.539, 0.18, 17.504], [6.681, 9.82, 23.645], [4.807, 5.303, 18.042], [4.934, 9.781, 21.689], [10.184, 4.567, 23.653], [10.25, 3.519, 17.52], [3.179, 2.121, 23.702], [6.423, 8.675, 19.568], [10.383, 5.855, 20.085], [4.924, 4.531, 21.696], [4.928, 3.274, 23.277], [2.975, 3.194, 19.675], [6.679, 4.567, 23.647], [4.738, 4.038, 19.535], [8.353, 8.057, 13.92], [2.081, 8.623, 13.935], [3.239, 5.848, 20.023], [8.427, 7.058, 21.884], [10.181, 0.689, 22.169], [6.679, 2.127, 23.698], [1.429, 8.524, 23.273], [6.679, 0.692, 22.17], [3.181, 7.375, 23.704], [10.178, 9.818, 23.644], [8.43, 1.808, 21.882], [3.806, 9.314, 14.372], [6.586, 5.814, 19.982], [1.432, 3.273, 23.274], [1.429, 4.529, 21.693], [8.68, 8.71, 15.854], [10.245, 8.095, 13.064], [9.79, 4.35, 13.661], [2.278, 2.123, 14.935], [8.284, 6.196, 14.318], [10.24, 0.312, 13.891], [6.338, 5.193, 15.738], [5.576, 2.666, 18.344], [5.342, 9.42, 14.016], [5.174, 1.311, 14.533], [0.757, 10.001, 14.843], [7.622, 1.343, 14.777], [8.233, 10.342, 17.656], [4.748, 2.12, 15.796], [4.494, 1.453, 13.148], [1.285, 8.353, 19.345]]}, "structure_after_r2SCAN": {"cell_angstrom": [10.5, 10.5, 29.0], "elements": "O O Si O O O O O O Si Si O Si Si Si O O O Si O O O Si O O O Si Si O O Si O O O Si O Si O O Si O O O O O Si O Si O Si Si O O Si Si Si O O O O O Si O O O O Si Si O O O O Hf Hf O Hf O O Hf O Hf O O Hf Hf O Hf O Hf O O O O O O Hf O O O O O Hf O Hf O O Hf Hf O O Hf O O O O O O O O O Hf O O O O Hf O O Hf Hf Hf O O Hf O Hf Hf O O O O O Hf O O O Ra Ra O Be Ra O Be Be O Be O O O Ra", "tags": "1000010001111101010001000001111010010001110111011001110010010001001010101112121211112221212222111111221111212121222121221211221211112222222211221111111111111111", "positions_angstrom": [[5.14, 4.517, 10.22], [2.27, 1.735, 8.486], [4.449, 5.534, 6.288], [8.019, 7.15, 5.296], [8.524, 3.012, 6.52], [10.575, 4.732, 10.643], [5.318, 6.712, 5.547], [0.569, 9.319, 8.736], [6.514, 10.289, 7.786], [2.982, 0.772, 9.642], [5.926, 1.542, 16.946], [5.862, 8.627, 9.843], [0.498, 0.868, 11.346], [0.37, 8.48, 11.567], [6.81, 8.898, 8.603], [7.557, 2.483, 13.713], [5.598, 1.404, 5.923], [8.327, 9.043, 9.199], [6.651, 0.181, 6.188], [6.735, 7.722, 7.493], [9.37, 0.597, 7.939], [10.232, 9.935, 11.18], [8.494, 4.187, 7.633], [1.124, 5.967, 8.411], [9.398, 8.479, 6.986], [2.342, 7.92, 7.264], [1.857, 1.486, 6.898], [9.756, 3.406, 10.241], [4.418, 1.026, 10.345], [2.252, 6.548, 13.707], [7.239, 2.881, 12.196], [7.057, 4.287, 8.333], [4.113, 4.995, 12.697], [2.818, 5.676, 6.194], [5.484, 4.293, 8.678], [1.76, 4.029, 13.079], [4.62, 2.615, 6.421], [8.17, 0.663, 5.751], [8.886, 5.684, 7.216], [6.192, 8.3, 11.395], [1.939, 8.775, 11.918], [5.53, 6.825, 11.626], [1.88, 10.378, 6.666], [5.469, 9.649, 12.135], [10.43, 1.973, 10.347], [0.981, 5.964, 10.068], [4.791, 5.529, 7.883], [2.519, 5.345, 12.634], [7.685, 8.234, 11.903], [1.972, 9.331, 7.899], [1.638, 6.504, 6.945], [8.537, 3.357, 11.314], [0.308, 1.316, 12.874], [5.32, 5.223, 11.669], [9.27, 1.555, 6.616], [6.573, 7.714, 5.874], [0.19, 7.331, 10.444], [0.367, 1.914, 6.339], [4.869, 4.063, 5.688], [6.573, 1.622, 11.431], [4.868, 2.918, 8.022], [9.285, 6.987, 6.334], [3.149, 9.836, 8.891], [6.476, 4.319, 12.356], [9.59, 3.572, 8.661], [6.321, 9.27, 5.401], [5.198, 0.792, 11.746], [9.541, 9.507, 8.242], [2.046, 0.771, 10.945], [3.066, 2.214, 6.101], [2.283, 5.841, 11.045], [0.346, 6.641, 5.943], [8.459, 9.535, 19.466], [1.543, 1.066, 19.014], [0.293, 2.757, 19.372], [3.337, 0.384, 22.057], [6.285, 7.3, 16.989], [8.586, 9.475, 21.579], [5.423, 6.858, 18.712], [6.835, 7.07, 23.592], [5.132, 9.897, 19.381], [6.242, 0.082, 14.658], [1.154, 4.731, 17.602], [9.926, -0.148, 16.279], [10.336, 5.631, 22.069], [3.332, 4.257, 23.542], [8.59, 2.967, 23.165], [9.137, 7.667, 18.931], [5.088, 8.218, 23.163], [6.409, 8.181, 14.406], [1.588, 6.747, 21.776], [5.085, 1.502, 21.772], [5.087, 6.75, 21.774], [3.334, 9.508, 23.525], [8.876, 0.261, 14.426], [8.7, 5.788, 19.248], [1.757, 2.122, 17.422], [0.904, 10.129, 17.607], [10.266, 0.068, 19.906], [10.12, 1.906, 16.035], [10.335, 7.07, 23.591], [3.337, 5.63, 22.069], [3.282, 0.217, 19.828], [1.756, 4.35, 19.481], [4.075, 8.275, 18.748], [7.346, 1.802, 16.235], [6.836, 5.634, 22.066], [6.908, 9.028, 16.232], [10.34, 1.817, 23.585], [6.889, 0.308, 19.977], [8.587, 8.221, 23.164], [8.8, 4.597, 17.702], [8.592, 4.226, 21.586], [1.591, 1.501, 21.767], [1.582, 9.473, 21.578], [5.641, -0.063, 17.376], [6.839, 9.513, 23.535], [4.961, 5.026, 17.898], [5.092, 9.474, 21.579], [10.341, 4.259, 23.543], [10.366, 3.245, 17.502], [3.337, 1.814, 23.592], [6.599, 8.39, 19.428], [10.531, 5.554, 19.984], [5.082, 4.223, 21.586], [5.086, 2.966, 23.167], [3.152, 2.916, 19.566], [6.837, 4.26, 23.537], [4.901, 3.803, 19.429], [8.373, 7.774, 13.772], [2.123, 8.523, 13.835], [3.378, 5.559, 19.915], [8.585, 6.75, 21.774], [10.338, 0.382, 22.059], [6.836, 1.82, 23.588], [1.587, 8.217, 23.163], [6.836, 0.384, 22.06], [3.339, 7.067, 23.595], [10.336, 9.511, 23.534], [8.588, 1.501, 21.772], [3.848, 9.233, 14.247], [6.726, 5.542, 19.866], [1.589, 2.966, 23.165], [1.587, 4.222, 21.584], [8.789, 8.51, 15.65], [10.282, 8.004, 13.005], [9.885, 4.006, 13.893], [2.347, 1.91, 14.812], [8.281, 5.936, 14.155], [10.222, 0.23, 13.776], [6.252, 4.832, 15.495], [5.701, 2.366, 18.327], [5.403, 9.346, 13.93], [5.244, 1.219, 14.476], [0.807, 9.928, 14.67], [7.647, 1.208, 14.728], [8.344, 10.073, 17.532], [4.845, 1.993, 15.763], [4.568, 1.408, 13.097], [1.469, 8.004, 19.207]]}, "run_times": ["melt and quench of 2 cells with the learned potential PET-MAD, 64 runs (160 atoms): 2,158 to 6,108 s each on 4 vCPUs (AMD EPYC, Intel Xeon).", "r²SCAN relaxation, 128 runs (160 atoms): 242 to 1,417 s each on 16 vCPUs (AMD EPYC, Intel Xeon).", "HSE06 single point, 4 runs (160 atoms): 644 to 973 s each on 16 vCPUs (AMD EPYC, Intel Xeon)."]}